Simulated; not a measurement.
{"property": "segregation of a dopant, solute or vacancy to a planar fault", "host": "Ru", "host_structure": "fcc", "fault": "intrinsic stacking fault on (1 1 1)", "guest": "Ti on a site of Ru", "series": ["Guests on sites of Ru at the intrinsic stacking fault on (1 1 1) in fcc Ru"], "definition": "A segregation energy is that of the cell with the guest at a site, less that with it at the reference, 12.0 Å from the fault's middle. A negative one means that the fault binds the guest.", "method": "r²SCAN in VASP 6.6.1, with plane waves and PAW, in a fixed periodic cell of 132 sites, in which the faults lie 24 Å apart and the guest 9.3 Å from its images. The learned potential PET-MAD, which knows no charge, relaxed 15 starts, with the guest or its neighbours pushed off each site. r²SCAN relaxed every atom, from each ideal site, with no shake to break a start's symmetry. It took the PAW files Ru and Ti_sv, and our own optimiser moved the atoms. Any Bader charges are critic2's, on VASP's grid, and any moments are within the PAW spheres. The plane waves had a cutoff of 350 eV, with Gaussian smearing of 0.2 eV, and energies are taken to zero width. It was relaxed on 4×4×1 k-points, and its energy is on 7×7×2. Each final structure was run with and without spin, on the coarser mesh, and the lower state kept. PBEsol and RPBE repeated the main sites as single points on r²SCAN's structures, at 350 and 350 eV. The structures were scaled by 0.993 for PBEsol and 1.009 for RPBE, which brings the pure host to that functional's own volume. There is no spin–orbit coupling, and no vibration or temperature. Neighbours are listed out to 3.27 Å, or to 1.22 times the nearest one's distance if that is more. The clean fault's and the perfect crystal's values are from smaller cells, with their own meshes and cutoffs.", "known_errors": "No segregation energy has been checked directly. The changes that they imply in an intrinsic fault's energy missed their check against four measured alloys of Cu and Ag, with 5 to 10% of solute: all fell, as measured, but the median error was 75% (8 mJ/m²), and the three of Cu fell too far. Wider or longer cells, or denser k-meshes, moved the energies of ten substitutional solutes in nonmagnetic elemental metals by 0.005 eV (5%) on average, and at most by 0.02. Larger cells weren't tried in compounds. A search with three times the starts and no symmetry changed one of 13 cases drawn at random, none of them an interstitial, by over 0.01 eV. That was Ni in TiN, by 0.06, which can leave its site in several directions. A metal's expansion is an estimate, corrected by the finer mesh's stress and a guessed stiffness, and can differ by 0.05 Å from its relaxed structure's. Any checks and tests that are quoted were made in another program, our DFT code, on like cells. On six nonmagnetic solutes in metals, the two programs' segregation energies differed on average by 0.005 eV (6%) in r²SCAN, and 0.006 (9%) in PBEsol and RPBE.", "segregation_energy_on_the_site_nearest_the_fault's_middle_eV": {"r2SCAN": 0.151, "PBEsol": 0.135, "RPBE": 0.14}, "agreement": "The methods agree on the sign. They span 0.016, or 11% of their mean size.", "lowest_site_near_the_fault": {"height_ang": -5.43, "segregation_energy_eV": {"r2SCAN": -0.067, "PBEsol": -0.066, "RPBE": -0.062}}, "sites": [{"height_ang": -1.05, "segregation_energy_eV": {"r2SCAN": 0.151, "PBEsol": 0.135, "RPBE": 0.14}, "r2SCAN": {"without_the_guest": {"stacking": "hexagonal", "neighbours_ang": "3 Ru at 2.614, 3 Ru at 2.658, 6 Ru at 2.677"}, "neighbours_ang": "3 Ru at 2.644, 6 Ru at 2.684, 3 Ru at 2.696", "move_off_the_site_ang": 0.01, "bader_charge_e": 1.4, "segregation_on_the_coarser_mesh_eV": 0.11}}, {"height_ang": -3.22, "segregation_energy_eV": {"r2SCAN": 0.024, "PBEsol": 0.012, "RPBE": 0.018}, "r2SCAN": {"without_the_guest": {"stacking": "cubic", "neighbours_ang": "3 Ru at 2.658, 6 Ru at 2.677, 3 Ru at 2.696"}, "neighbours_ang": "3 Ru at 2.695, 9 Ru at 2.707", "move_off_the_site_ang": 0.05, "bader_charge_e": 1.4, "segregation_on_the_coarser_mesh_eV": 0.027}}, {"height_ang": -5.43, "segregation_energy_eV": {"r2SCAN": -0.067, "PBEsol": -0.066, "RPBE": -0.062}, "r2SCAN": {"without_the_guest": {"stacking": "cubic", "neighbours_ang": "3 Ru at 2.666, 6 Ru at 2.677, 3 Ru at 2.696"}, "neighbours_ang": "9 Ru at 2.705, 3 Ru at 2.733", "move_off_the_site_ang": 0.0, "bader_charge_e": 1.4, "segregation_on_the_coarser_mesh_eV": -0.077}}, {"height_ang": -9.79, "segregation_energy_eV": {"r2SCAN": -0.001}, "r2SCAN": {"without_the_guest": {"stacking": "cubic", "neighbours_ang": "9 Ru at 2.676, 3 Ru at 2.682"}, "neighbours_ang": "9 Ru at 2.708, 3 Ru at 2.717", "move_off_the_site_ang": 0.0, "bader_charge_e": 1.4, "segregation_on_the_coarser_mesh_eV": -0.006}}, {"height_ang": -11.97, "role": "the reference", "stands_at_eV": 0.0, "r2SCAN": {"without_the_guest": {"stacking": "cubic", "neighbours_ang": "12 Ru at 2.676"}, "neighbours_ang": "6 Ru at 2.704, 6 Ru at 2.715", "move_off_the_site_ang": 0.0, "bader_charge_e": 1.4}}], "change_in_the_fault's_energy_for_each_percent_of_those_sites_mJ_per_m2": {"about": "It's an estimate for dilute guests spread at random, with no segregation. One part sums the energies on the 6 atomic planes of Ru nearest the fault, and is uncertain by about 0.8, from the reference alone. The other is from the fault's own stress, as each per cent changes the lattice by +0.057%, taken as alike along all axes.", "r2SCAN": 1.5, "its_parts": {"from_the_sites": 5.6, "from_the_lattice": -4.1}}, "relaxation_volume_at_the_reference_from_the_cell's_pressure_r2SCAN_ang3": 2.3, "clean_fault_r2SCAN": {"energy_mJ_per_m2": -605, "expansion_along_the_normal_ang": -0.1, "volume_for_each_site_ang3": 13.51}, "perfect_crystal_r2SCAN": {"space_group": "Fm-3m (225)", "unstrained_cell_to_which_the_indices_refer": {"a_ang": 3.786, "b_ang": 3.786, "c_ang": 3.786, "alpha": 90.0, "beta": 90.0, "gamma": 90.0}, "bulk_modulus_at_fixed_shape_and_sites_GPa": 333}, "structures_r2SCAN": {"about": "The atoms are those nearest the guest, in Å from it, with z along the fault's normal.", "cell_ang": [[8.031, -4.637, 0.0], [0.0, 9.273, 0.0], [0.0, 0.0, 23.945]], "at_a_height_of_-1.05_ang": ["Ti 0.000 0.000 0.000", "Ru 1.343 0.775 2.142", "Ru 0.000 -1.550 2.142", "Ru -1.343 0.775 2.142", "Ru 1.336 2.328 0.015", "Ru 2.684 -0.007 0.015", "Ru -1.348 -2.321 0.015", "Ru 1.348 -2.321 0.015", "Ru -2.684 -0.007 0.015", "Ru -1.336 2.328 0.015", "Ru 1.366 0.789 -2.187", "Ru 0.000 -1.577 -2.187", "Ru -1.366 0.789 -2.187", "Ru -2.671 -1.542 2.122", "Ru 2.671 -1.542 2.122", "Ru 0.000 3.084 2.122", "Ru -2.668 -1.540 -2.141", "Ru 2.668 -1.540 -2.141", "Ru 0.000 3.080 -2.141", "Ru 0.000 0.000 4.251", "Ru 2.678 3.089 2.126", "Ru 4.015 0.775 2.126", "Ru -1.336 -3.864 2.126", "Ru 1.336 -3.864 2.126", "Ru -4.015 0.775 2.126", "Ru -2.678 3.089 2.126", "Ru 2.681 3.082 -2.146", "Ru 4.010 0.781 -2.146", "Ru -1.328 -3.863 -2.146", "Ru 1.328 -3.863 -2.146"], "at_the_reference": ["Ti 0.000 0.000 0.000", "Ru 1.352 2.342 0.000", "Ru 2.704 0.000 0.000", "Ru -1.352 -2.342 0.000", "Ru 1.352 -2.342 0.000", "Ru -2.704 0.000 0.000", "Ru -1.352 2.342 0.000", "Ru 1.357 0.784 -2.217", "Ru -1.357 -0.784 2.217", "Ru 1.357 -0.784 2.217", "Ru 0.000 -1.567 -2.217", "Ru 0.000 1.567 2.217", "Ru -1.357 0.784 -2.217", "Ru 2.660 1.536 2.174", "Ru -2.660 -1.536 -2.174", "Ru 0.000 -3.072 2.174", "Ru 2.660 -1.536 -2.174", "Ru -2.660 1.536 2.174", "Ru 0.000 3.072 -2.174", "Ru -4.009 -0.779 2.188", "Ru 2.679 3.082 -2.188", "Ru -2.679 -3.082 2.188", "Ru 4.009 0.779 -2.188", "Ru -1.330 -3.861 -2.188", "Ru 2.679 -3.082 2.188", "Ru 1.330 -3.861 -2.188", "Ru 4.009 -0.779 2.188", "Ru -4.009 0.779 -2.188", "Ru -1.330 3.861 2.188", "Ru -2.679 3.082 -2.188"]}, "run_times": ["r²SCAN relaxation of the perfect crystal, in VASP (1 atoms): 294 s on 16 vCPUs (AMD EPYC).", "r²SCAN relaxation of a fault, with single points of it and of the perfect crystal, in VASP (11 atoms): 1,839 s on 32 vCPUs (AMD EPYC).", "a search of a guest's sites and forms on the learned potential PET-MAD (132 atoms): 61 s on 16 vCPUs (AMD EPYC).", "r²SCAN runs of the wide cell without a guest, in VASP, 2 runs (132 atoms): 3,350 to 8,462 s each on 32 vCPUs (AMD EPYC).", "r²SCAN relaxation and single point of a guest at one site, in VASP, 5 runs (132 atoms): 4,992 to 13,365 s each on 32 vCPUs (AMD EPYC, Intel Xeon).", "PBEsol search for the perfect crystal's volume, in VASP (1 atoms): 49 s on 16 vCPUs (AMD EPYC).", "PBEsol single points on r²SCAN's structures, in VASP, 4 runs (132 atoms): 2,631 to 3,187 s each on 32 vCPUs (AMD EPYC, Intel Xeon).", "RPBE search for the perfect crystal's volume, in VASP (1 atoms): 65 s on 16 vCPUs (AMD EPYC).", "RPBE single points on r²SCAN's structures, in VASP, 4 runs (132 atoms): 3,176 to 4,033 s each on 32 vCPUs (AMD EPYC, Intel Xeon)."]}